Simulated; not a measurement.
{"formula": "ScTiAu4Ga2", "space_group": "P4/mmm", "property": "Mössbauer parameters", "of": {"nucleus": "197Au"}, "method": {"name": "r²SCAN", "program": "dft", "known_error": "Those of linear gold(I) were 11 to 38% too small, and those of square-planar gold(III) up to 1.9 mm/s off, most of all where the measured one is near zero."}, "notes": ["Spin–orbit coupling is left out, which can move the gradients at and beside Au. In our tests it moved some heavy elements' by next to nothing, and Bi's in Bi₂Se₃ by over half.", "Where the asymmetry is near 1, the signs and Vzz's axis say little.", "The line was fitted to shifts from −1.47 to +2.45 mm/s, so one outside that range may be further off."], "values": {"sites": {"Au": {"isomer_shift_mm_per_s": null, "quadrupole_splitting_mm_per_s": 0.13, "Vzz_1e21_V_per_m2": 1.06, "asymmetry": 0.99}}}, "structure": {"cell": {"a": 4.579, "c": 6.527}, "sites": [["Sc", "1a", 0, 0, 0], ["Ti", "1d", 0.5, 0.5, 0.5], ["Au", "4i", 0, 0.5, 0.2592], ["Ga", "1b", 0, 0, 0.5], ["Ga", "1c", 0.5, 0.5, 0]], "relaxed_in": "r²SCAN", "starting_structure": "a calculated one from the Open Quantum Materials Database"}, "ground_state": {"method": "r²SCAN", "program": "dft", "energy_above_hull_meV_per_atom": 82, "magnetic_order": "none"}, "notes_on_the_results": {"notes": ["The parameters are for atoms at rest. Velocities are for the γ ray of 77.3 keV. The splitting has the sign of eQVzz, for the ground level's tabulated quadrupole moment Q of +547 mb (Stone, IAEA, INDC(NDS)-0833, 2021).", "At Au the isomer shift comes out as +4.05 mm/s.", "At Au the asymmetry is so near 1 that the quadrupole splitting and Vzz have no sign.", "By Löwdin's projections in the DFT code, Au's d orbitals hold 9.60 electrons, and dxy + dx²−y² − (dxz + dyz)/2 − dz² is +0.01, with z along the axis of Vzz. These counts move charge from anions to cations, so they compare only between sites with like neighbours, and to about 0.03 electron. A positive imbalance makes Vzz more positive, but uneven p orbitals, which aren't counted, often outweigh it.", "The isomer shift is against a source in Pt, from the density at the nucleus by a straight line that is fitted to the measured shifts of 12 sites. It misses those by nearly a fifth of their range, so the shift isn't given as a value."]}, "run_times": {"this_property": ["r²SCAN single point with electric field gradients (8 atoms, 2,916 k-points): 76 s on 4 vCPUs (Intel Xeon).", "r²SCAN single point with electric field gradients on a coarser k-mesh as a check (8 atoms, 1,372 k-points): 28 s on 4 vCPUs (Intel Xeon).", "r²SCAN single point (8 atoms, 640 k-points): 24 s on 4 vCPUs (AMD EPYC).", "Together these used 8.5 vCPU-minutes."]}}